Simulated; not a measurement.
{"formula": "FeZn2Al", "space_group": "I4/mmm", "property": "relaxed structure and formation energy", "method": {"name": "r²SCAN", "program": "dft", "known_error": "On magnetic metals in our tests, it missed measured formation enthalpies by 0.08 eV per atom and volumes by 2% on average. Its competing phases and elements may have used any of our builds. Put on one zero, their energies agreed within 0.13 meV per atom in nine of ten, but about one magnetic run in fifty ended in another state."}, "notes": ["A learned potential took the relaxation's first steps, and DFT finished it. No distortion of lower symmetry was looked for, except any that an order of spins or orbitals brings, so the crystal may be unstable against one.", "The hull is built from a list of measured and predicted phases of these elements, in the same method. Most of those were relaxed by a learned potential and then loosely by DFT, which in a few left the potential's cell as it was.", "In our tests the cohesive energies of 22 transition metals missed by 0.4 eV per atom on average, and a compound carries its elements' errors in proportion.", "The states at the Fermi level are averaged over about 0.1 eV.", "The formation energy is relative to ferromagnetic bcc Fe, hcp Zn and fcc Al.", "Our list of phases has no other structure of this formula, so none was compared.", "r²SCAN puts the magnetic metals Cr, Fe and Co too low in energy beside many of their compounds, so one that has been made can seem unstable, most of all where that element is among its competing phases. In our tests, the formation energies of CoSb, Co₂P, Zr₂Co, HfCo₂, FeGe, FeSi and Cr₃Si lay about 0.1 to 0.2 eV per atom above measured ones, but those of Pt's alloys with Cr or Fe (CrPt₃, FePt, FePt₃ and Fe₃Pt) lay about as far below.", "r²SCAN can give a metal moments that are too large, or that the real one lacks, and can choose the wrong order."], "structure": {"cell": {"a": 3.64, "c": 7.907}, "sites": [["Fe", "2a", 0, 0, 0], ["Zn", "4d", 0, 0.5, 0.25], ["Al", "2b", 0, 0, 0.5]], "relaxed_in": "r²SCAN", "before_relaxation": {"source": "a calculated one from the Alexandria database", "space_group": "I4/mmm", "cell": {"a": 3.599, "c": 8.164}, "sites": [["Fe", "2a", 0, 0, 0], ["Zn", "4d", 0, 0.5, 0.25], ["Al", "2b", 0, 0, 0.5]]}}, "values": {"formation_energy_eV_per_atom": -0.082, "energy_above_hull_meV_per_atom": 40, "cohesive_energy_eV_per_atom": 2.88, "band_gap_eV": 0.0, "states_at_fermi_level_per_eV_per_atom": 0.26, "unenhanced_sommerfeld_coefficient_mJ_per_K2_per_mol_of_atoms": 0.61, "density_g_per_cm3": 6.77, "volume_Å3_per_atom": 13.1, "magnetic_order": "antiferromagnetic", "kind_of_order_is_decided_in_this_method": true, "net_moment_μB_per_formula_unit": 0.0, "dimensions_of_bonding": 3, "is_polar": false, "nearest_neighbours_Å": {"Fe–Al": 2.57, "Zn–Zn": 2.57}, "neighbours": {"Fe": "4 Al at 2.57 Å and 8 Zn at 2.69 Å [cuboctahedron]", "Zn": "4 Zn at 2.57 Å, 4 Fe at 2.69 Å and 4 Al at 2.69 Å [cuboctahedron]", "Al": "4 Fe at 2.57 Å and 8 Zn at 2.69 Å [cuboctahedron]"}, "shortest_distances_of_other_pairs_Å": {"Fe–Fe": 3.64, "Al–Al": 3.64}, "lowest_mixture_of_other_formulas": [{"formula": "Zn", "share_of_atoms": 0.5}, {"formula": "Fe3Al4", "space_group": "C2/m", "share_of_atoms": 0.35, "formation_energy_eV_per_atom": -0.251, "structure_is_by_analogy": true}, {"formula": "Fe2Al", "space_group": "P-3m1", "share_of_atoms": 0.15, "formation_energy_eV_per_atom": -0.227, "structure_is_from": "Alexandria"}], "energy_above_that_mixture_meV_per_atom": 40}, "run_times": {"relaxation_and_ground_state": ["The learned potential PET-OMat, first guess at the structure, which DFT may not use (4 atoms): 10 s on 4 vCPUs (AMD EPYC).", "r²SCAN single point, 13 runs: from 6 s (4 atoms, 600 k-points, light settings) to 16 s (8 atoms, 300 k-points, spin-polarised, light settings) on 4 vCPUs (AMD EPYC), summing to 2.2 min.", "r²SCAN single point, 2 runs (16 atoms, spin-polarised, light settings): 9 s (256 k-points) and 10 s (216 k-points) on 16 vCPUs (AMD EPYC).", "r²SCAN relaxation (4 atoms, 864 k-points, spin-polarised, 8 steps): 23 s on 4 vCPUs (AMD EPYC).", "r²SCAN relaxation, 3 runs (spin-polarised): from 11 s (8 atoms, 800 k-points, 4 steps) to 20 s (8 atoms, 384 k-points, 5 steps) on 16 vCPUs, summing to 43 s.", "r²SCAN single point with band energies (8 atoms, 800 k-points, bands at 205 k-points, spin-polarised): 10 s on 16 vCPUs (Intel Xeon).", "Together these used 30 vCPU-minutes."]}}